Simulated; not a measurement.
{"formula": "ZnVO(PO4)", "space_group": "C2/c", "property": "lattice thermal conductivity", "of": {"temperature_K": 600}, "method": {"name": "the phonons' Boltzmann equation with three-phonon, four-phonon and isotope scattering but none by spins, and wave-like tunnelling between branches, on forces from r²SCAN+U", "program": "The DFT code, phono3py 4.13 and FourPhonon 1.3, with our own scripts for the force constants", "known_error": "In our tests near 300 K, some in PBEsol, crystals that were too anharmonic for this method or had imaginary modes came out at 0.3 to 4 times the measured value."}, "notes": ["The crystal is taken as perfectly ordered, and any mixing of its elements on one kind of site, as in a solid solution, would usually lower the conductivity, and greatly if their masses differ widely.", "The forces are those of the antiferromagnetic state that was calculated, at 0 K. Heat that the spins carry is left out, and so is their scattering of phonons. That scattering would lower the lattice's part, above all where the spins are disordered. In our test at 300 K, MnF₂, MnO and MnTe, and NiO and Fe₂O₃ with a U, came out at 0.7 to 1.4 times their measured conductivities, but Cr₂O₃ at 3.4 times.", "An element's sites are numbered in the order in which the structure lists them.", "Wavevectors q are in the reciprocal axes of the conventional cell. After ≡ comes the shortest equivalent one.", "The remaining notes are on the crystal's structure and ground state.", "In our tests on oxides, the gap in r²SCAN with a U missed measured ones by 0.5 eV on average, and was about as often too wide as too narrow.", "r²SCAN+U can choose the wrong magnetic order, or give one to a crystal that really has none."], "caution": "Some of these results are doubtful; see the notes after them.", "structure": {"cell": {"a": 7.268, "b": 8.1, "c": 7.074, "beta": 118.06}, "sites": [["Zn", "4e", 0, 0.3139, 0.25], ["V", "4a", 0, 0, 0], ["P", "4e", 0, 0.6428, 0.25], ["O", "4e", 0, 0.0865, 0.25], ["O", "8f", 0.0209, 0.2521, 0.5819], ["O", "8f", 0.1831, 0.4841, 0.8541]], "relaxed_in": "r²SCAN+U (U = 1 eV on V)", "starting_structure": "a calculated one from the Materials Project"}, "values": {"conductivity_W_per_m_K": null}, "ground_state": {"method": "r²SCAN+U", "program": "dft", "energy_above_hull_meV_per_atom": 24, "magnetic_order": "antiferromagnetic"}, "notes_on_the_results": {"notes": ["The conductivity isn't settled, since at 600 K the calculated widths of its phonons are on average 23.5% of their frequencies, counting none as over 100%, and we trust this perturbation theory only up to 8%. Without four-phonon scattering, whose calculated rates are unsure once they are so high, the mean width would be 10.0%. The fitted force constants give no imaginary phonon.", "The solution itself came to 1.25 W/(m K), as a mean over directions. That and the figures below may be far off, and count as no values. In our tests, crystals that were too anharmonic mostly came out at 0.4 to 0.9 times their measured conductivities, but CuI at 4 times. The force constants were fitted to the forces in 46 randomly displaced supercells, with Born charges found by perturbation theory with PBEsol+U, on the crystal as relaxed in that, with a U of 2.4 eV on V.", "By direction, the solution came to 1.11 W/(m K) along a, 1.41 along b and 1.26 along c, and its principal values are 1.07, 1.26 and 1.41. The lowest lies along the normal to b and c.", "The heat capacity is 3.18 MJ/(m³ K). In displacements as large as classical thermal motion's, the cubic forces are 19% of the harmonic ones. The strongest bonds set that figure, which says little of a loosely held atom. Over all the modes, most of which carry little heat, the phonons' widths are on average 23.5% of their frequencies, and would be 10.0% without four-phonon scattering. Four-phonon collisions make 33% of the scattering of those that carry the heat.", "Half of the heat is carried by phonons below 277 cm⁻¹, and nine tenths below 701, in a spectrum that reaches 1134 and whose widest gap runs from 733 to 916. Half is carried by free paths of over 0.44 nm, in modes that hold 8.9% of the heat capacity. Half is carried by phonons that are faster than 2.3 km/s, and half by those that live longer than 0.20 ps. These medians follow whichever modes still carry the heat, so more scattering can raise them.", "By frequency, in steps of 100 cm⁻¹ from zero, the shares of the heat are 15, 21, 24, 16, 7, 5, 3, 2, 0 and 7%, with 2% above 1000. By branch, counted from the lowest at each wavevector, the first 6 carry 1, 4, 1, 1, 4 and 8%, and the other 42 together 81%.", "These are the 8 modes with the largest shares of the heat on this mesh of 490 wavevectors, each with its number of equivalent wavevectors, its frequency, speed and lifetime, and their joint share: branch 2 at q = (0, 0, 1/7), ×2, 32 cm⁻¹, 5.3 km/s, 1.9 ps, 2.2%; branch 6 at q = (1/7, 1/5, 0), ×4, 81 cm⁻¹, 6.5 km/s, 0.62 ps, 2.0%; branch 5 at q = (1/7, 0, 0), ×2, 56 cm⁻¹, 6.3 km/s, 0.69 ps, 1.1%; branch 6 at q = (0, 1/5, 0), ×2, 75 cm⁻¹, 9.0 km/s, 0.18 ps, 0.7%; branch 6 at q = (3/7, 1/5, 0), ×4, 99 cm⁻¹, 4.3 km/s, 0.69 ps, 0.7%; branch 2 at q = (0, 1/5, 1/7), ×4, 41 cm⁻¹, 3.9 km/s, 0.55 ps, 0.6%; branch 8 at q = (1/7, 2/5, 0), ×4, 146 cm⁻¹, 5.0 km/s, 0.29 ps, 0.4%; branch 6 at q = (2/7, 1/5, 0), ×4, 88 cm⁻¹, 3.8 km/s, 0.49 ps, 0.4%. The modes nearest Γ also stand for the longer waves that the mesh misses, so their shares, and those of the lowest frequencies, depend on the mesh. The four-phonon rates are sampled at random, so the lifetime and share of a mode that is scattered mostly that way can be far off.", "It would be 35% higher without four-phonon scattering, the same with one isotope of each element, and the same by relaxation times. Tunnelling between modes gives 69% of it, or 0.86 W/(m K), which is left out of the shares of the heat above. In grains of 100 nm, whose walls scatter every phonon, it is 1.24 W/(m K), or 99% as much. That includes 0.86 W/(m K) of tunnelling, which was calculated again with the walls' scattering added to the modes' widths. Of the heat in those grains, tunnelling aside, half is carried below 278 cm⁻¹ and nine tenths below 703, and the lowest three branches carry 5%. With tunnelling, the conductivity within such a grain is 1.11 W/(m K) along a, 1.41 along b and 1.26 along c. Tunnelling isn't calculated again for the mean values without four-phonon scattering and with one isotope of each element, but is held at 0.86 W/(m K).", "By the fitted force constants, the lowest optical mode at Γ is 11 cm⁻¹, moving the atoms mostly along a, with 76% of its kinetic energy on Zn and 20% on O (15% on O2); and the lowest mode of the waves that double the cell, at the zone-boundary point q = (1, 0, 0) ≡ (0, 1, 0), is 22 cm⁻¹, moving the atoms mostly along c, with 94% of its kinetic energy on Zn. Under 40 cm⁻¹ the fit can be off by tens of cm⁻¹, and can hide a weak instability. A mode can be low because its atoms are heavy, so these shares needn't show which atom is held most loosely.", "At 600 K its phonons are strongly damped. Heat then also shifts their frequencies, which is left out, and can change the value by a third or more. The widths and the four-phonon share may be too high, and the conductivity too low, since the crystal has stiff bonds, with phonons up to 1134 cm⁻¹, and where such bonds swing, as in a molecular ion, this method can overstate four-phonon scattering.", "In its harmonic spectrum, by frozen waves, a mode at Γ or on the zone's boundary is too soft, beside the calculation's noise, to be sure of its frequency or that it's real."]}, "run_times": {"this_property": ["Drawing of randomly displaced supercells: 3 s on 4 vCPUs (AMD EPYC).", "r²SCAN+U single point, 50 runs (spin-polarised): from 44 s (96 atoms, 6 k-points) to 7.1 min (160 atoms, 18 k-points) on 16 vCPUs (AMD EPYC), summing to 1.7 h.", "PBEsol+U single point, 2 runs (32 atoms, 36 k-points, spin-polarised): 14 to 28 s each on 4 vCPUs (AMD EPYC).", "PBEsol+U single point (32 atoms, 120 k-points, spin-polarised): 36 s on 16 vCPUs (AMD EPYC).", "PBEsol+U search for the lowest filling of the orbitals (32 atoms, 8 k-points, spin-polarised, light settings): 97 s on 4 vCPUs (AMD EPYC).", "PBEsol+U relaxation (32 atoms, 36 k-points, spin-polarised, 6 steps): 24 s on 16 vCPUs (AMD EPYC).", "PBEsol+U single point with band energies, 2 runs (32 atoms, 120 k-points, spin-polarised): 35 s (bands at 32 k-points) and 43 s (bands at 76 k-points) on 16 vCPUs (AMD EPYC).", "PBEsol+U DFPT permittivity and Born charges with their ground state (32 atoms, 60 k-points, further k-points of its own for the field's response, spin-polarised): 2.1 min on 16 vCPUs (AMD EPYC).", "phono3py and FourPhonon, phonon Boltzmann transport with three-phonon scattering and randomly sampled four-phonon processes, after a fit of force constants to given forces (16 atoms, 490 three-phonon q-points): 6.1 min on 16 vCPUs (AMD EPYC).", "Together these used 30 vCPU-hours."]}}